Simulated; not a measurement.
{"molecule": "CoF2(OH)", "what": "How difluoro(hydroxo)cobalt ionises, takes up an electron and breaks into ions, in the gas", "formula": "HCoF2O", "ligands": {"OH": "hydroxo"}, "about": "Each species is calculated as one molecule in vacuum, in its lowest form found. Molecules are chosen to fill series, and some have never been made.", "series": ["The ions of MF2(OH), in the gas", "The ions of CoF2X, in the gas", "The ions of CoFₙ(OH), in the gas", "Ions by the loss of F from MF2(OH), in the gas", "Ions by the loss of F from CoF2X, in the gas", "Ions by the loss of OH from MF2(OH), in the gas", "Ions by the loss of X from CoF2X, in the gas", "Ions by the loss of OH from CoFₙ(OH), in the gas"], "method": {"program": "PySCF 2.15.1, with density fitting. Our own code converges most of its orbitals, by direct minimisation, moves the atoms, and does some of its sums in a faster order.", "structures": "Relaxed in ωB97X-D3(BJ) and def2-TZVP (def2-SVP on C and H past 12 atoms), with core potentials beyond Kr, and with diffuse s and p functions for an anion. Differences of its forces gave the harmonic vibrations. Hirshfeld's charges and spins rest on spherical, spin-restricted Hartree–Fock atoms in their ground configurations, with fractional fillings.", "search": "A neutral's shapes, conformers and spins were searched with the learned potential OrbMol-v2, and then with DFT. Each ion was relaxed in its likely spins, first in def2-SVP, from the neutral's structure, from forms that the potential proposed and, with up to 8 atoms, from stretched and bent ones. It's the lowest form that any start reached, even if its bonds changed. Other isomers weren't searched for, and may lie lower.", "energies": "Differences of single points on those structures, with all electrons and scalar relativity (X2C), in x2c-TZVPPall with diffuse s, p and d functions (on H, x2c-TZVPall with a diffuse s). Each electronic state is the lowest found in ωB97X-D3(BJ), and the other methods start from it. Open shells are unrestricted, and so is a singlet where that was found to lower it. The main method is ωB97M-V, whose VV10 term is added after convergence, and B2GP-PLYP is a double hybrid. Each species has the spin that is lowest in ωB97M-V, unless all three other functionals put another lower. PBE0, and r²SCAN more so, tend to spread a hole or an extra electron too widely, which makes such ions too stable. An anion counts only if it holds its electron, in ωB97M-V and at its own structure, since the energy of one that doesn't depends on the basis.", "CCSD(T)": "On BHandHLYP's determinant of the same state, in x2c-QZVPPall with diffuse s to f functions (on H, x2c-TZVPPall with diffuse s and p). The empty orbitals are cut to the natural ones with fillings over about 10⁻⁴, and MP2 adds the rest. The valence is correlated, with the outer core of groups 1 to 12 and the filled d shell of groups 13 and 14. It isn't extrapolated to a complete basis.", "shared_terms": "Every method's value includes the same spin–orbit shift, from two-component X2C with Boettger's screening, in a split-valence basis, with 30% exact and 70% non-collinear Slater exchange, whose spin part is scaled where a transition metal's spin would otherwise change. In tests that scaling itself lowered a state by up to 0.14 eV (2% of an ionisation energy), and which states had it isn't recorded. The shift can also miss much of a degenerate level's lowering, which matters most in small radicals of heavy metals. Adiabatic values and thresholds are for 0 K, with the same unscaled zero-point energies. Vertical ones have none. An affinity is positive where the anion lies below the neutral.", "neutrals_whose_search_was_refined_in_PBE0-D3(BJ)_in_dft": ["CoF2", "OH"]}, "checks_against_measurements": ["On 24 measured vertical ionisation energies of transition metals' compounds (d⁰ and d¹⁰ halides and oxides, metallocenes and two carbonyls), ωB97M-V is off by a mean of 0.22 eV (2.3%), which passes the limit of 5% that was set beforehand, as do its trends. It had no case like this one, so this counts as unchecked.", "On 23 measured adiabatic ionisation energies of transition metals' compounds (small oxides, carbonyls, Cp compounds and three monofluorides), ωB97M-V is off by a mean of 0.22 eV (2.9%), which passes the limit of 5% that was set beforehand, as do its trends. It had no case like this one, so this counts as unchecked.", "On 36 measured adiabatic electron affinities of transition metals' compounds (mostly oxides and carbonyls, with only two halides), ωB97M-V is off by a mean of 0.20 eV (9.8%), which passes the limit of 12% that was set beforehand, as do its trends. It had no case like this one, so this counts as unchecked.", "On 14 measured vertical detachment energies (two thirds of them of metal halides' closed-shell anions), ωB97M-V is off by a mean of 0.13 eV (2.7%), but that is too few to judge. It gave no value for 1 more. Its mean signed error is -2.0%, and its largest is 0.22 eV. Its differences between related molecules are 17% off, and 5 of the 5 that are clearly not zero have the right sign. The other methods' mean errors are PBE0-D3(BJ) 11.1% on 14, r²SCAN-D4 15.0% on 14, B2GP-PLYP-D3(BJ) 5.4% on 14, CCSD(T) 1.2% on 14.", "On 16 measured thresholds of dissociative ionisation (of halomethanes, three hydrides and three carbonyls), ωB97M-V is off by a mean of 0.25 eV (2.1%), which passes the limit of 3% that was set beforehand, as do its trends. It had no case like this one, so this counts as unchecked.", "Vertical affinities and the other thresholds have no check of their own."], "check_of_the_search": "120 of these molecules, of up to 25 atoms, were drawn at random and calculated again from other starts, with twice the search. Of 63 main-group ones, 59 kept their ionisation energies and adiabatic affinity within 0.05 eV (about 0.5% of an ionisation energy), and in 1 a value changed by over 0.2 eV or only one search found the ion. Of 57 with a transition metal, 54 kept their ionisation energies and adiabatic affinity within 0.05 eV (about 0.5% of an ionisation energy), and in none a value changed by over 0.2 eV or only one search found the ion.", "check_in_a_second_code": "Psi4 1.11 repeated ωB97M-V's single points for 56 small molecules drawn at random, from its own first guess and with no search for the electronic state. Of 99 adiabatic ionisation energies and affinities, 88 agree within 0.02 eV (about 0.2% of an ionisation energy, or 1% of an affinity), and 9 differ by over 0.1 eV. In 8 of those Psi4's total energies are the higher, as they would be if it stopped in a higher state. The median difference is 0.3 meV. ", "doubts": ["Some of these results are doubtful; see the notes after them."], "ionisation": {"vertical_ionisation_energy": {"eV": {"ωB97M-V": 12.01, "PBE0-D3(BJ)": 11.79, "r²SCAN-D4": 11.32, "B2GP-PLYP-D3(BJ)": 12.24, "CCSD(T)": 12.1}, "agreement": "They agree on its sign, and span 0.92 eV (8% of ωB97M-V's).", "of_which_eV": {"spin–orbit": 0.0}}, "adiabatic_ionisation_energy": {"eV": {"ωB97M-V": 11.58, "PBE0-D3(BJ)": 11.46, "r²SCAN-D4": 11.34, "B2GP-PLYP-D3(BJ)": 11.61, "CCSD(T)": 11.7}, "agreement": "They agree on its sign, and span 0.36 eV (3% of ωB97M-V's).", "of_which_eV": {"zero-point": -0.04, "spin–orbit": 0.0}}, "the_ion's_relaxation_from_the_neutral's_structure_in_ωB97M-V_eV": -0.4, "the_orbital_that_is_emptied_in_ωB97M-V": {"percent_on": {"Co 3d": 86, "Co 4s": 8, "F 2p": 5}, "rms_radius_Å": 0.8, "without_that_electron_it_is_a": "sextet"}}, "attachment": {"vertical_electron_affinity": {"eV": {"ωB97M-V": 2.85, "PBE0-D3(BJ)": 2.67, "r²SCAN-D4": 2.26, "B2GP-PLYP-D3(BJ)": 3.0, "CCSD(T)": 2.89}, "agreement": "They agree on its sign, and span 0.74 eV (26% of ωB97M-V's).", "of_which_eV": {"spin–orbit": 0.0}}, "adiabatic_electron_affinity": {"eV": {"ωB97M-V": 3.38, "PBE0-D3(BJ)": 3.12, "r²SCAN-D4": 2.65, "B2GP-PLYP-D3(BJ)": 3.5, "CCSD(T)": 3.27}, "agreement": "They agree on its sign, and span 0.85 eV (25% of ωB97M-V's).", "of_which_eV": {"zero-point": 0.04, "spin–orbit": 0.01}}, "anion's_vertical_detachment_energy": {"eV": {"ωB97M-V": 3.95, "PBE0-D3(BJ)": 3.69, "r²SCAN-D4": 3.16, "B2GP-PLYP-D3(BJ)": 4.09, "CCSD(T)": 3.96}, "agreement": "They agree on its sign, and span 0.93 eV (24% of ωB97M-V's).", "of_which_eV": {"spin–orbit": 0.0}}, "the_ion's_relaxation_from_the_neutral's_structure_in_ωB97M-V_eV": -0.48, "the_extra_electron's_orbital_in_the_relaxed_anion_in_ωB97M-V": {"percent_on": {"Co 3d": 90, "F 2p": 9}, "rms_radius_Å": 0.9, "without_that_electron_it_is_a": "quintet"}}, "breaking": {"a_threshold_is": "The least energy that an electron has to bring, for two parts at rest in their lowest forms. An ion can appear later than that, since no barrier or rate of breaking is calculated, and attachment happens only at the molecule's resonances, which aren't calculated either. A negative threshold means that the step gives out energy. To break a bond into neutrals or an ion pair, an electron usually has to excite the molecule first, which can take several eV more than the energy given. Only the breaks that are listed were calculated, and another, such as one within a ligand or the loss of H2 or HX, may need less.", "breaks": [{"parts": [{"species": "CoF(OH)", "name": "fluoro(hydroxo)cobalt", "spins": {"CoF(OH)": "quartet", "CoF(OH)⁺": "quintet", "CoF(OH)⁻": "triplet"}, "in_ωB97M-V_eV": {"adiabatic ionisation energy": 10.24, "adiabatic electron affinity": 1.61}}, {"species": "F", "name": "fluorine atom", "spins": {"F": "doublet", "F⁺": "triplet", "F⁻": "singlet"}, "in_ωB97M-V_eV": {"adiabatic ionisation energy": 17.43, "adiabatic electron affinity": 3.34}}], "thresholds": [{"bond dissociation energy at 0 K": "CoF2(OH) → CoF(OH) + F", "eV": {"ωB97M-V": 3.04, "PBE0-D3(BJ)": 3.22, "r²SCAN-D4": 3.73, "B2GP-PLYP-D3(BJ)": 3.0, "CCSD(T)": 3.34}, "agreement": "They agree on its sign, and span 0.73 eV (24% of ωB97M-V's).", "of_which_eV": {"zero-point": -0.08, "spin–orbit": -0.01}}, {"dissociative ionisation": "e⁻ + CoF2(OH) → CoF(OH)⁺ + F + 2 e⁻", "eV": {"ωB97M-V": 13.27, "PBE0-D3(BJ)": 13.14, "r²SCAN-D4": 13.33, "B2GP-PLYP-D3(BJ)": 13.16, "CCSD(T)": 13.38}, "agreement": "They agree on its sign, and span 0.24 eV (2% of ωB97M-V's).", "of_which_eV": {"zero-point": -0.07, "spin–orbit": -0.01}, "dissociation_energy_of_CoF2(OH)⁺_into_these_in_ωB97M-V_eV": 1.7}, {"dissociative ionisation": "e⁻ + CoF2(OH) → CoF(OH) + F⁺ + 2 e⁻", "eV": {"ωB97M-V": 20.47, "PBE0-D3(BJ)": 20.65, "r²SCAN-D4": 21.25, "B2GP-PLYP-D3(BJ)": 20.37, "CCSD(T)": 20.66}, "agreement": "They agree on its sign, and span 0.88 eV (4% of ωB97M-V's).", "of_which_eV": {"zero-point": -0.08, "spin–orbit": -0.01}, "dissociation_energy_of_CoF2(OH)⁺_into_these_in_ωB97M-V_eV": 8.89}, {"dissociative attachment": "e⁻ + CoF2(OH) → CoF(OH)⁻ + F", "eV": {"ωB97M-V": 1.43, "PBE0-D3(BJ)": 1.63, "r²SCAN-D4": 2.02, "B2GP-PLYP-D3(BJ)": 1.58, "CCSD(T)": 1.67}, "agreement": "They agree on its sign, and span 0.59 eV (41% of ωB97M-V's).", "of_which_eV": {"zero-point": -0.1, "spin–orbit": -0.01}, "dissociation_energy_of_CoF2(OH)⁻_into_these_in_ωB97M-V_eV": 4.81}, {"dissociative attachment": "e⁻ + CoF2(OH) → CoF(OH) + F⁻", "eV": {"ωB97M-V": -0.3, "PBE0-D3(BJ)": 0.0, "r²SCAN-D4": 0.44, "B2GP-PLYP-D3(BJ)": -0.36, "CCSD(T)": 0.0}, "agreement": "They disagree on its sign, and span 0.80 eV (267% of ωB97M-V's).", "of_which_eV": {"zero-point": -0.08, "spin–orbit": -0.01}, "dissociation_energy_of_CoF2(OH)⁻_into_these_in_ωB97M-V_eV": 3.08}, {"ion pair": "e⁻ + CoF2(OH) → CoF(OH)⁺ + F⁻ + e⁻", "eV": {"ωB97M-V": 9.94, "PBE0-D3(BJ)": 9.92, "r²SCAN-D4": 10.05, "B2GP-PLYP-D3(BJ)": 9.8, "CCSD(T)": 10.04}, "agreement": "They agree on its sign, and span 0.25 eV (3% of ωB97M-V's).", "of_which_eV": {"zero-point": -0.07, "spin–orbit": -0.01}}]}, {"parts": [{"species": "CoF2", "name": "cobalt difluoride", "spins": {"CoF2": "quartet", "CoF2⁺": "quintet", "CoF2⁻": "triplet"}, "in_ωB97M-V_eV": {"adiabatic ionisation energy": 11.25, "adiabatic electron affinity": 1.95}}, {"species": "OH", "name": "hydroxyl radical", "spins": {"OH": "doublet", "OH⁺": "triplet", "OH⁻": "singlet"}, "in_ωB97M-V_eV": {"adiabatic ionisation energy": 12.98, "adiabatic electron affinity": 1.7}}], "thresholds": [{"bond dissociation energy at 0 K": "CoF2(OH) → CoF2 + OH", "eV": {"ωB97M-V": 2.0, "PBE0-D3(BJ)": 2.12, "r²SCAN-D4": 2.72, "B2GP-PLYP-D3(BJ)": 1.89, "CCSD(T)": 2.24}, "agreement": "They agree on its sign, and span 0.83 eV (42% of ωB97M-V's).", "of_which_eV": {"zero-point": -0.13, "spin–orbit": -0.01}}, {"dissociative ionisation": "e⁻ + CoF2(OH) → CoF2⁺ + OH + 2 e⁻", "eV": {"ωB97M-V": 13.26, "PBE0-D3(BJ)": 13.14, "r²SCAN-D4": 13.24, "B2GP-PLYP-D3(BJ)": 13.23, "CCSD(T)": 13.4}, "agreement": "They agree on its sign, and span 0.26 eV (2% of ωB97M-V's).", "of_which_eV": {"zero-point": -0.12, "spin–orbit": -0.01}, "dissociation_energy_of_CoF2(OH)⁺_into_these_in_ωB97M-V_eV": 1.68}, {"dissociative ionisation": "e⁻ + CoF2(OH) → CoF2 + OH⁺ + 2 e⁻", "eV": {"ωB97M-V": 14.98, "PBE0-D3(BJ)": 15.07, "r²SCAN-D4": 15.71, "B2GP-PLYP-D3(BJ)": 14.82, "CCSD(T)": 15.17}, "agreement": "They agree on its sign, and span 0.89 eV (6% of ωB97M-V's).", "of_which_eV": {"zero-point": -0.17, "spin–orbit": -0.01}, "dissociation_energy_of_CoF2(OH)⁺_into_these_in_ωB97M-V_eV": 3.4}, {"dissociative attachment": "e⁻ + CoF2(OH) → CoF2⁻ + OH", "eV": {"ωB97M-V": 0.06, "PBE0-D3(BJ)": 0.29, "r²SCAN-D4": 0.62, "B2GP-PLYP-D3(BJ)": 0.22, "CCSD(T)": 0.35}, "agreement": "They agree on its sign, and span 0.56 eV (933% of ωB97M-V's).", "of_which_eV": {"zero-point": -0.14, "spin–orbit": 0.0}, "dissociation_energy_of_CoF2(OH)⁻_into_these_in_ωB97M-V_eV": 3.44}, {"dissociative attachment": "e⁻ + CoF2(OH) → CoF2 + OH⁻", "eV": {"ωB97M-V": 0.3, "PBE0-D3(BJ)": 0.54, "r²SCAN-D4": 1.11, "B2GP-PLYP-D3(BJ)": 0.15, "CCSD(T)": 0.46}, "agreement": "They agree on its sign, and span 0.96 eV (320% of ωB97M-V's).", "of_which_eV": {"zero-point": -0.12, "spin–orbit": -0.01}, "dissociation_energy_of_CoF2(OH)⁻_into_these_in_ωB97M-V_eV": 3.68}, {"ion pair": "e⁻ + CoF2(OH) → CoF2⁺ + OH⁻ + e⁻", "eV": {"ωB97M-V": 11.55, "PBE0-D3(BJ)": 11.56, "r²SCAN-D4": 11.63, "B2GP-PLYP-D3(BJ)": 11.49, "CCSD(T)": 11.62}, "agreement": "They agree on its sign, and span 0.14 eV (1% of ωB97M-V's).", "of_which_eV": {"zero-point": -0.12, "spin–orbit": -0.01}}]}], "notes": ["In ωB97M-V the lowest dissociative ionisation here is e⁻ + CoF2(OH) → CoF2⁺ + OH + 2 e⁻, at 13.26 eV. Another is lower in B2GP-PLYP-D3(BJ) and CCSD(T).", "In ωB97M-V the lowest dissociative attachment here is e⁻ + CoF2(OH) → CoF(OH) + F⁻, at -0.30 eV. It's the lowest in the other methods too."]}, "structures": [{"species": "CoF2(OH)", "spin": "quintet", "⟨S²⟩_in_ωB97M-V": 6.01, "spins_relaxed": ["singlet", "triplet", "quintet"], "starts_relaxed": {"by the learned potential": 58, "by DFT": 16}, "in_ωB97X-D3(BJ)": {"parts": [{"part": "Co", "count": 1, "Hirshfeld_charge_e": 0.65, "Hirshfeld_spin": 3.07}, {"part": "F", "count": 2, "distances_Å": {"Co–F": 1.73}, "Hirshfeld_charge_e": -0.26, "Hirshfeld_spin": 0.26}, {"part": "OH", "count": 1, "distances_Å": {"Co–O": 1.744}, "Hirshfeld_charge_e": -0.12, "Hirshfeld_spin": 0.4}], "angles_degrees": {"F–Co–F": [122], "F–Co–O": [118, 120]}, "zero_point_energy_eV": 0.461, "harmonic_wavenumbers_cm⁻¹": "139 162 167 369 582 658 720 763 3879", "atoms_Å": "Co 0.000 0.000 0.000; F 0.644 -1.593 -0.202; F 0.873 1.416 -0.498; O -1.573 0.206 0.724; H -1.984 1.066 0.863"}}, {"species": "CoF2(OH)⁺", "spin": "sextet", "⟨S²⟩_in_ωB97M-V": 8.77, "spins_relaxed": ["doublet", "quartet", "sextet"], "electronic_energies_of_other_low_spins_over_this_one_eV": {"quartet": {"ωB97M-V": 0.12, "PBE0-D3(BJ)": 0.14, "r²SCAN-D4": 0.26, "B2GP-PLYP-D3(BJ)": 0.1, "note": "This is a mixture of spins (⟨S²⟩ is 4.74 in ωB97M-V), so the pure quartet's gap may differ much."}}, "starts_relaxed": {"by the learned potential": 66, "by DFT": 17}, "in_ωB97X-D3(BJ)": {"parts": [{"part": "Co", "count": 1, "Hirshfeld_charge_e": 0.93, "Hirshfeld_spin": 3.21}, {"part": "F", "count": 2, "distances_Å": {"Co–F": 1.68}, "Hirshfeld_charge_e": -0.14, "Hirshfeld_spin": 0.37}, {"part": "OH", "count": 1, "distances_Å": {"Co–O": 1.993}, "Hirshfeld_charge_e": 0.34, "Hirshfeld_spin": 1.04}], "angles_degrees": {"F–Co–F": [148], "F–Co–O": [105, 106]}, "zero_point_energy_eV": 0.425, "harmonic_wavenumbers_cm⁻¹": "96 125 153 318 351 621 733 873 3592", "atoms_Å": "Co 0.000 0.000 0.000; F -0.092 -1.605 0.490; F 0.833 1.195 -0.826; O -1.627 0.875 0.748; H -2.287 0.372 1.284"}}, {"species": "CoF2(OH)⁻", "spin": "quartet", "⟨S²⟩_in_ωB97M-V": 3.76, "spins_relaxed": ["doublet", "quartet"], "starts_relaxed": {"by the learned potential": 30, "by DFT": 9}, "in_ωB97X-D3(BJ)": {"parts": [{"part": "Co", "count": 1, "Hirshfeld_charge_e": 0.28, "Hirshfeld_spin": 2.69}, {"part": "F", "count": 2, "distances_Å": {"Co–F": 1.864}, "Hirshfeld_charge_e": -0.45, "Hirshfeld_spin": 0.1}, {"part": "OH", "count": 1, "distances_Å": {"Co–O": 1.864}, "Hirshfeld_charge_e": -0.38, "Hirshfeld_spin": 0.12}], "angles_degrees": {"F–Co–F": [114], "F–Co–O": [118, 128]}, "zero_point_energy_eV": 0.416, "harmonic_wavenumbers_cm⁻¹": "116 134 136 229 496 508 556 622 3915", "atoms_Å": "Co 0.000 0.000 0.000; F 0.533 -1.763 -0.285; F 1.261 1.265 -0.504; O -1.683 0.299 0.744; H -2.178 -0.498 0.939"}}], "notes_on_the_results": {"doubts": ["The quartet of CoF2(OH)⁺ lies too close to its sextet to be sure of its spin.", "In B2GP-PLYP-D3(BJ), CoF(OH) slid away from the electronic state that it started in.", "In the reference determinant of CCSD(T), CoF(OH)⁻ is a mixture of spins (⟨S²⟩ is 2.36, against 2.00 for a pure triplet), which makes CCSD(T) and B2GP-PLYP-D3(BJ) less sure.", "In the reference determinant of CCSD(T), CoF2⁻ is a mixture of spins (⟨S²⟩ is 2.35, against 2.00 for a pure triplet), which makes CCSD(T) and B2GP-PLYP-D3(BJ) less sure."]}, "run_times": ["search over shapes, conformers and spins, with the learned potential OrbMol-v2, 2 runs (4 to 5 atoms): 17 to 25 s each on 4 vCPUs (AMD EPYC).", "ωB97X-D3(BJ) relaxations of a neutral species, with its vibrations, and its single points in four functionals and with spin–orbit coupling, and its ions at that structure, its Hartree–Fock orbitals and its dipole in small fields, in PySCF, 5 runs (1 to 5 atoms): 14 to 872 s each on 4 vCPUs (AMD EPYC).", "CCSD(T) in a quadruple-zeta basis, in PySCF, 6 runs (5 atoms): 335 to 866 s each on 16 vCPUs (AMD EPYC, Intel Xeon).", "search over the ions' shapes, conformers and spins, with the learned potential OrbMol-v2, 3 runs (3 to 5 atoms): 17 to 47 s each on 4 vCPUs (AMD EPYC, Intel Xeon).", "ωB97X-D3(BJ) relaxations of a cation, with its vibrations, and its single points in four functionals and with spin–orbit coupling, in PySCF, 5 runs (1 to 5 atoms): 10 to 805 s each on 4 vCPUs (AMD EPYC, Intel Xeon).", "ωB97X-D3(BJ) relaxations of an anion, with its vibrations, and its single points in four functionals and with spin–orbit coupling, in PySCF, 5 runs (1 to 5 atoms): 13 to 692 s each on 4 vCPUs (AMD EPYC, Intel Xeon).", "CCSD(T) in a quadruple-zeta basis, in PySCF, 12 runs (3 to 4 atoms): 156 to 389 s each on 8 vCPUs (AMD EPYC, Intel Xeon).", "CCSD(T) in a quadruple-zeta basis, in PySCF, 6 runs (1 to 2 atoms): 7 to 8 s each on 4 vCPUs (AMD EPYC)."]}